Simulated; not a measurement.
{"formula": "V6AuAl", "space_group": "Pm-3", "property": "magnetic moments under pressure", "method": {"name": "r²SCAN, from cells of slightly less and more volume with the shape and atoms relaxed, at 0 K", "program": "dft", "known_error": "In our tests of r²SCAN on three strongly magnetic metals, the net moment's fall with pressure was within 12% of the measured one in two of them, but three times too small in YFe₂, and in 29 crystals whose d ln m/d ln V was 1 or more, another meta-GGA found no magnetic order in half, and typically differed by a factor of two in the rest."}, "notes": ["r²SCAN can give V, Cr or Mn moments that are too large, or that the real metal lacks, and may then make it far too soft. In one test, on ten metals in which a third or more of the atoms were of those elements and had at least 1 μB, three bulk moduli were 24 to 43% below the measured ones, and the rest within 18%.", "The values leave out spin–orbit coupling.", "The remaining notes are on the crystal's structure and ground state.", "r²SCAN can give a metal moments that are too large, or that the real one lacks, and can choose the wrong order."], "caution": "The crystal's structure or ground state is in some doubt; see the notes after the results.", "structure": {"cell": {"a": 4.85}, "sites": [["V", "6f", 0.2521, 0, 0.5], ["Au", "1a", 0, 0, 0], ["Al", "1b", 0.5, 0.5, 0.5]], "relaxed_in": "r²SCAN", "starting_structure": "a calculated one from the Open Quantum Materials Database"}, "values": {"log_moment_slope_with_log_volume": 4.45, "hydrostatic_bulk_modulus_GPa": 140}, "ground_state": {"method": "r²SCAN", "program": "dft", "energy_above_hull_meV_per_atom": 39, "magnetic_order": "antiferromagnetic"}, "notes_on_the_results": {"notes": ["With 2% less and more volume (steps of 0.02 in ln V), and the shape and atoms relaxed, in the same magnetic order, the pressure changes by +2.94 and −2.67 GPa, which is a bulk modulus of 140 GPa.", "The integral of the spin density's size, which is 0.95 μB per atom, changes by −9.14% when squeezed and by +8.64% when stretched, so d ln m/d ln V is 4.45.", "The remaining notes are on the crystal's structure and ground state.", "In its magnetic order, a distortion strains the crystal by up to 1.0% and shifts atoms by up to 0.03 Å, which is averaged out in the structure that is given."]}, "run_times": {"this_property": ["r²SCAN relaxation in a fixed cell, 5 runs (8 atoms, 864 k-points, spin-polarised): from 29 s (1 step) to 56 s (3 steps) on 16 vCPUs (AMD EPYC), summing to 3.9 min."]}}